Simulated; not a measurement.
{"material": "monolayer ZrSe₂ on Ta₂Se", "family": "contacts to monolayer semiconductors", "design": {"channel": "ZrSe2", "contact": "Ta2Se", "face": null}, "system": "monolayer ZrSe₂ on Ta₂Se", "channel": "ZrSe₂", "contact": "Ta₂Se", "contact_structure": "tetragonal", "contact_face": "(001)", "method": "One unstrained sheet on a slab of the contact, relaxed in r²SCAN+rVV10 by our DFT code, with 0.1 eV of Gaussian smearing, from a structure that the learned potential PET-MAD had chosen and relaxed. The free sheet's HSE06 band edges, with spin–orbit shifts from r²SCAN in VASP, are placed by the electrostatic potential at the sheet's innermost atoms. The values are the cells' weighted mean.", "check_against_measurements": {"summary": "Against published spectra of 18 monolayers on clean conductors (such as those of Bruix et al.), hole barriers were 0.20 eV off (root mean square, and 0.64 at worst), and the change from one channel to another 0.13 eV off, while three monolayer transistors' electron barriers (Xing et al. and Liu et al.) were 0.16 to 0.63 eV under the calculated ones. The change from one contact to another is much less sure: in those spectra it was 0.23 eV off, no better than predicting no change (0.20), and in devices, mostly of thicker flakes that were calculated as one sheet, it was 0.34 eV off against 0.42, a gain that rests on one laboratory's series, with only 5 of 14 large calculated changes measured at half their size or more. One more measured contact gave no result, as its relaxation didn't settle. A later comparison, with one spectrum each of MoSSe, WSSe, PtTe₂, phosphorene, arsenene and PbI₂ (such as that of Sakano et al.), was worse: their hole barriers were 0.38 eV off (0.73 for phosphorene), and a change of channel 0.41 eV, against 0.73 for predicting none. Beyond those, only the dichalcogenides of Mo and W, PtSe₂, InSe and GaSe were compared. The other properties, the metallic compounds and most of the other contacts weren't.", "properties": {"electron barrier": {"bar": "missed, with an error of 0.23 eV in a change of contact in spectra, against 0.20 for predicting no change, though it met the bar in devices and, over all the spectra, for a change of channel", "least_change_taken_as_resolved": "0.45 eV"}, "hole barrier": {"bar": "missed, with an error of 0.23 eV in a change of contact in spectra, against 0.20 for predicting no change, though it met the bar in devices and, over all the spectra, for a change of channel", "least_change_taken_as_resolved": "0.45 eV"}}, "failed": {"a barrier's change between two contacts, against spectra": "an error in a change of 0.23 eV, against a bar of 0.40 and 0.20 for predicting no change, though it beat that against devices"}}, "limits": "This is an ideal, clean and static contact to an undoped sheet, unlike a metal that is evaporated straight onto one. The free sheet's edges are moved rigidly, which leaves out the contact's screening of the gap and the mixing of their states. Barriers read from transistors can be far lower. Only pure Fe, Co and Ni have spin, and no charge density wave is looked for, though a contact's free top layer can relax into one. The sheet can shift one thin slab's work function by up to about 0.3 eV.", "definitions": "The electron barrier is the sheet's conduction edge less the Fermi level, and the hole barrier the Fermi level less its valence edge. The spacing is between the two facing planes of atoms. The work of separation parts the two without letting either relax.", "free_sheet": {"structure": "1T", "lattice_A": [3.792, 3.792], "ionisation_energy_eV": 6.015, "electron_affinity_eV": 4.972}, "values": {"electron_barrier_eV": 0.205, "hole_barrier_eV": 0.837, "work_function_of_slab_underside_eV": 3.786, "vacuum_level_change_on_adding_sheet_eV": 1.333, "rigid_work_of_separation_J_per_m2": 0.417, "spacing_between_outer_planes_A": 3.082}, "cells": [{"contact_thickness": "1 layer", "contact_strains": [0.035, -0.0355], "area_A2": 124.55, "weight": 1, "values": {"electron_barrier_eV": 0.205, "hole_barrier_eV": 0.837, "work_function_of_slab_underside_eV": 3.786, "vacuum_level_change_on_adding_sheet_eV": 1.333, "rigid_work_of_separation_J_per_m2": 0.417, "spacing_between_outer_planes_A": 3.082}, "largest_force_eV_per_A": 0.012, "structure_from_learned_potential": {"cell_A": [[-7.585, 0.0, 0.0], [-1.896, -16.421, 0.0], [0.0, 0.0, 27.48]], "symbols": ["Zr", "Se", "Se", "Zr", "Se", "Se", "Zr", "Se", "Se", "Zr", "Se", "Se", "Zr", "Se", "Se", "Zr", "Se", "Se", "Zr", "Se", "Se", "Zr", "Se", "Se", "Zr", "Se", "Se", "Zr", "Se", "Se", "Se", "Se", "Se", "Se", "Se", "Se", "Se", "Se", "Se", "Se", "Se", "Ta", "Ta", "Ta", "Ta", "Ta", "Ta", "Ta", "Ta", "Ta", "Ta", "Ta", "Ta", "Ta", "Ta", "Ta", "Ta", "Ta", "Ta", "Ta", "Ta", "Ta", "Ta", "Ta", "Ta", "Ta", "Ta", "Ta", "Ta", "Ta", "Ta", "Ta", "Ta", "Ta", "Ta", "Ta", "Ta", "Ta", "Ta", "Ta", "Ta", "Ta", "Ta", "Ta", "Ta", "Se", "Se", "Se", "Se", "Se", "Se", "Se", "Se", "Se", "Se", "Se"], "positions_A": [[-13.586, -23.57, 18.93], [-13.581, -21.373, 20.471], [-11.685, -22.488, 17.337], [-9.789, -23.577, 18.911], [-9.792, -21.383, 20.466], [-7.893, -22.466, 17.345], [-11.685, -20.292, 18.914], [-11.685, -18.099, 20.469], [-9.793, -19.18, 17.333], [-13.582, -17.007, 18.923], [-13.575, -14.814, 20.476], [-11.689, -15.9, 17.328], [-7.901, -20.284, 18.924], [-7.897, -18.09, 20.472], [-5.998, -19.197, 17.349], [-9.797, -17.0, 18.92], [-9.794, -14.81, 20.476], [-7.894, -15.904, 17.362], [-11.689, -13.718, 18.919], [-11.69, -11.527, 20.476], [-9.784, -12.619, 17.369], [-7.892, -13.72, 18.939], [-7.884, -11.523, 20.48], [-5.998, -12.627, 17.33], [-9.79, -10.434, 18.94], [-9.784, -8.234, 20.476], [-7.893, -9.351, 17.332], [-5.997, -10.438, 18.914], [-6.001, -8.244, 20.47], [-4.095, -9.335, 17.359], [-5.861, -2.98, 14.208], [-2.926, -1.489, 14.211], [-0.001, 0.004, 14.209], [-7.072, -7.457, 14.207], [-4.14, -5.964, 14.21], [-1.206, -4.474, 14.207], [-8.276, -11.936, 14.217], [-5.351, -10.442, 14.21], [-2.416, -8.949, 14.214], [-6.548, -14.923, 14.216], [-3.624, -13.429, 14.214], [-0.605, -2.234, 12.987], [-5.258, -0.742, 12.991], [-4.226, -15.67, 12.988], [-1.813, -6.715, 12.987], [-6.467, -5.22, 12.987], [-3.534, -3.729, 12.988], [-3.021, -11.191, 12.993], [-7.676, -9.701, 12.988], [-4.745, -8.205, 12.989], [-8.88, -14.177, 12.993], [-5.951, -12.685, 12.989], [-5.861, -2.986, 11.371], [-2.93, -1.492, 11.373], [-0.001, -0.0, 11.372], [-7.07, -7.465, 11.372], [-4.138, -5.971, 11.371], [-1.207, -4.479, 11.371], [-8.274, -11.942, 11.375], [-5.346, -10.45, 11.373], [-2.414, -8.957, 11.373], [-6.55, -14.928, 11.375], [-3.622, -13.436, 11.374], [-0.603, -2.239, 9.829], [-5.258, -0.746, 9.829], [-4.223, -15.675, 9.829], [-1.81, -6.718, 9.829], [-6.464, -5.225, 9.829], [-3.534, -3.732, 9.829], [-3.017, -11.196, 9.829], [-7.671, -9.703, 9.829], [-4.74, -8.211, 9.829], [-8.878, -14.182, 9.829], [-5.947, -12.689, 9.829], [-5.861, -2.986, 8.222], [-2.93, -1.493, 8.222], [0.0, 0.0, 8.222], [-7.068, -7.464, 8.222], [-4.137, -5.971, 8.222], [-1.207, -4.478, 8.222], [-8.274, -11.943, 8.222], [-5.344, -10.45, 8.222], [-2.413, -8.957, 8.222], [-6.55, -14.928, 8.222], [-3.62, -13.436, 8.222], [-0.603, -2.239, 7.0], [-5.258, -0.746, 7.0], [-4.223, -15.675, 7.0], [-1.81, -6.718, 7.0], [-6.464, -5.225, 7.0], [-3.534, -3.732, 7.0], [-3.017, -11.196, 7.0], [-7.671, -9.703, 7.0], [-4.74, -8.211, 7.0], [-8.878, -14.182, 7.0], [-5.947, -12.689, 7.0]]}, "structure_after_dft": {"cell_A": [[-7.585, 0.0, 0.0], [-1.896, -16.421, 0.0], [0.0, 0.0, 27.48]], "symbols": ["Zr", "Se", "Se", "Zr", "Se", "Se", "Zr", "Se", "Se", "Zr", "Se", "Se", "Zr", "Se", "Se", "Zr", "Se", "Se", "Zr", "Se", "Se", "Zr", "Se", "Se", "Zr", "Se", "Se", "Zr", "Se", "Se", "Se", "Se", "Se", "Se", "Se", "Se", "Se", "Se", "Se", "Se", "Se", "Ta", "Ta", "Ta", "Ta", "Ta", "Ta", "Ta", "Ta", "Ta", "Ta", "Ta", "Ta", "Ta", "Ta", "Ta", "Ta", "Ta", "Ta", "Ta", "Ta", "Ta", "Ta", "Ta", "Ta", "Ta", "Ta", "Ta", "Ta", "Ta", "Ta", "Ta", "Ta", "Ta", "Ta", "Ta", "Ta", "Ta", "Ta", "Ta", "Ta", "Ta", "Ta", "Ta", "Ta", "Se", "Se", "Se", "Se", "Se", "Se", "Se", "Se", "Se", "Se", "Se"], "positions_A": [[-13.59, -23.568, 18.908], [-13.583, -21.383, 20.462], [-11.687, -22.488, 17.311], [-9.794, -23.574, 18.894], [-9.794, -21.39, 20.459], [-7.899, -22.464, 17.319], [-11.689, -20.29, 18.896], [-11.688, -18.105, 20.459], [-9.796, -19.182, 17.308], [-13.584, -17.005, 18.9], [-13.582, -14.819, 20.46], [-11.692, -15.904, 17.3], [-7.903, -20.283, 18.906], [-7.897, -18.098, 20.461], [-5.998, -19.202, 17.322], [-9.8, -17.0, 18.902], [-9.796, -14.816, 20.459], [-7.894, -15.912, 17.329], [-11.695, -13.718, 18.896], [-11.693, -11.534, 20.458], [-9.791, -12.62, 17.33], [-7.897, -13.719, 18.903], [-7.892, -11.533, 20.461], [-6.003, -12.628, 17.297], [-9.796, -10.432, 18.906], [-9.789, -8.247, 20.462], [-7.897, -9.349, 17.301], [-6.004, -10.436, 18.894], [-6.004, -8.252, 20.458], [-4.105, -9.329, 17.327], [-5.859, -2.985, 14.233], [-2.929, -1.493, 14.231], [0.002, 0.001, 14.232], [-7.065, -7.463, 14.23], [-4.136, -5.97, 14.234], [-1.205, -4.478, 14.231], [-8.273, -11.942, 14.233], [-5.342, -10.449, 14.23], [-2.412, -8.956, 14.234], [-6.549, -14.928, 14.232], [-3.618, -13.434, 14.231], [-0.601, -2.237, 13.006], [-5.255, -0.747, 13.008], [-4.221, -15.674, 13.006], [-1.806, -6.719, 13.006], [-6.463, -5.222, 13.007], [-3.53, -3.733, 13.007], [-3.015, -11.194, 13.008], [-7.668, -9.704, 13.006], [-4.739, -8.208, 13.008], [-8.876, -14.181, 13.008], [-5.944, -12.689, 13.006], [-5.86, -2.986, 11.381], [-2.93, -1.493, 11.381], [0.0, -0.0, 11.381], [-7.067, -7.464, 11.38], [-4.136, -5.971, 11.381], [-1.206, -4.478, 11.381], [-8.273, -11.942, 11.381], [-5.343, -10.45, 11.381], [-2.412, -8.957, 11.381], [-6.55, -14.928, 11.381], [-3.619, -13.436, 11.381], [-0.603, -2.239, 9.848], [-5.258, -0.746, 9.848], [-4.223, -15.675, 9.848], [-1.81, -6.718, 9.848], [-6.464, -5.225, 9.848], [-3.534, -3.732, 9.848], [-3.017, -11.196, 9.848], [-7.671, -9.703, 9.848], [-4.74, -8.211, 9.848], [-8.878, -14.182, 9.848], [-5.947, -12.689, 9.848], [-5.861, -2.986, 8.23], [-2.93, -1.493, 8.23], [0.0, 0.0, 8.23], [-7.068, -7.464, 8.23], [-4.137, -5.971, 8.23], [-1.207, -4.478, 8.23], [-8.274, -11.943, 8.23], [-5.344, -10.45, 8.23], [-2.413, -8.957, 8.23], [-6.55, -14.928, 8.23], [-3.62, -13.436, 8.23], [-0.603, -2.239, 6.995], [-5.258, -0.746, 6.995], [-4.223, -15.675, 6.995], [-1.81, -6.718, 6.995], [-6.464, -5.225, 6.995], [-3.534, -3.732, 6.995], [-3.017, -11.196, 6.995], [-7.671, -9.703, 6.995], [-4.74, -8.211, 6.995], [-8.878, -14.182, 6.995], [-5.947, -12.689, 6.995]]}}], "notes_on_the_results": {"notes": ["in the slab's own method the sheet's conduction edge lies at +0.03 eV from the Fermi level, so with 0.1 eV of smearing electrons enter that band and hold the Fermi level there; the electron barrier uses HSE06's edge with its spin–orbit shift, which lies at +0.18 eV from that one"]}, "run_times": ["starting structure from the learned potential PET-MAD (96 atoms): 58 s on 16 vCPUs (AMD EPYC).", "r²SCAN+rVV10 relaxation in our DFT code (96 atoms): 310 s on 60 vCPUs (AMD EPYC).", "r²SCAN+rVV10 single point in our DFT code (96 atoms): 90 s on 60 vCPUs (AMD EPYC).", "r²SCAN+rVV10 single points on the whole and its two parts in our DFT code (96 atoms): 265 s on 60 vCPUs (AMD EPYC)."]}